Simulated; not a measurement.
{"material": "amorphous Hf₀.₉Ca₀.₁O₁.₉ on 4H-SiC", "family": "amorphous insulators on GaN and silicon carbide", "design": {"channel": "4H-SiC", "host": "Hf", "guest": "Ca", "share": 0.1, "nitrogen": 0}, "what": "one cell of amorphous Hf₀.₉Ca₀.₁O₁.₉", "formula": "Ca3Hf31O65", "method": "Quenched from the melt with the learned potential PET-MAD, which also gave the vibrations, and relaxed with its cell in r²SCAN (our DFT code). The gap with vibrations is from one snapshot, so its difference from the gap at rest is noisy. A gap is at Γ. It passes over one filled level for every 20 anions, and up to as many empty ones that are spread over fewer than ten atoms. The optical permittivity is from r²SCAN in VASP.", "check_against_measurements": {"summary": "Barriers for holes were compared with 18 photoemission values from three groups, mostly of simple oxides on GaN. A change of insulator within one group's values was 0.63 eV off, against 1.03 eV for predicting no change, but among the metal oxides alone it was hardly better than predicting no change. Barriers for electrons failed the same check (1.6 eV off, no better than no change), and oxynitrides, the interface's own dipole and the other properties are unchecked.", "properties": {"barrier for holes": {"bar": "missed, with an error in a change of 0.63 eV, where 0.5 was allowed and predicting no change gives 1.03", "least_change_taken_as_resolved": "0.65 eV"}}, "failed": {"barrier for electrons": "an error in a change of 1.63 eV, against a bar of 0.50 and 1.60 for predicting no change"}}, "known_limit": "Against 12 measured cases on GaN and SiC, ten of this method's conduction edges were within about 0.8 eV, as often high as low. MgO's was about 3 eV too low, and that of an oxide of Al and Ti 1.5 eV too high. So a change in the barrier for electrons between insulators was no better than predicting none.", "caveats": ["By our own rule, a cell is partly crystallised if its cations' strongest Bragg peak is over half a perfect crystal's. Glassy ones have 0.15 to 0.4 of it, and some lie between.", "The hybrid's gaps of these glasses can miss those of real films by about 2 eV either way. Silica's is 9.9 eV against a measured 8.9 (Afanas'ev and Stesmans, 2000), and MgO's barriers on GaN are 2.3 eV for holes and 0.1 for electrons, against a measured 1.2 and 2.8 (Supardan and colleagues, 2019)."], "quench_ps": 13.8, "partly_crystallised": false, "density_g_cm3": 8.436, "optical_permittivity_zz": 3.951, "gap_ev": {"r2scan": 4.742, "hse06": 5.841, "dielectric_dependent_pbe0": 6.636, "dielectric_dependent_pbe0_with_vibrations": 6.332}, "cations": {"Ca": {"anions_around": 6.0, "median_bond_angstrom": 2.358}, "Hf": {"anions_around": 6.258, "median_bond_angstrom": 2.106}}, "largest_force_left_ev_angstrom": 0.034, "structure_from_learned_potential": {"lattice_angstrom": [[10.964, 0.0, 0.0], [0.0, 10.964, 0.0], [0.0, 0.0, 10.964]], "sites_fractional": [["O", 0.142, 0.2292, 0.4159], ["Hf", 0.324, 0.2103, 0.8438], ["Hf", 0.287, 0.0139, 0.0937], ["O", 0.7362, 0.4757, 0.9801], ["O", 0.605, 0.9074, 0.6053], ["O", 0.189, 0.347, 0.8804], ["O", 0.2432, 0.5943, 0.9442], ["Hf", 0.5942, 0.3742, 0.8985], ["O", 0.9802, 0.5534, 0.8814], ["O", 0.2977, 0.8698, 0.9551], ["Hf", 0.2293, 0.1178, 0.5328], ["O", 0.4992, 0.2479, 0.7562], ["O", 0.0614, 0.4358, 0.3363], ["O", 0.898, 0.8534, 0.1044], ["O", 0.8664, 0.1239, 0.2936], ["Hf", 0.9008, 0.4916, 0.0492], ["O", 0.532, 0.712, 0.2384], ["O", 0.2938, 0.7672, 0.4245], ["Hf", 0.7743, 0.9357, 0.6914], ["O", 0.6192, 0.372, 0.5267], ["O", 0.7092, 0.0141, 0.1266], ["Hf", 0.9825, 0.0028, 0.1874], ["O", 0.2647, 0.5368, 0.4004], ["O", 0.4951, 0.5065, 0.9833], ["Hf", 0.7025, 0.7249, 0.4899], ["O", 0.8747, 0.0187, 0.8262], ["O", 0.9512, 0.3312, 0.933], ["O", 0.3671, 0.5154, 0.6173], ["Hf", 0.9522, 0.6979, 0.7669], ["O", 0.9022, 0.3309, 0.1615], ["Hf", 0.7923, 0.9274, 0.9722], ["Hf", 0.4891, 0.645, 0.6935], ["O", 0.0871, 0.7414, 0.6299], ["O", 0.5183, 0.1551, 0.5325], ["O", 0.4178, 0.3003, 0.9658], ["O", 0.4574, 0.9404, 0.1168], ["O", 0.6237, 0.2085, 0.2727], ["Hf", 0.4912, 0.8821, 0.9384], ["O", 0.7772, 0.5631, 0.4684], ["O", 0.5195, 0.7095, 0.4953], ["O", 0.6711, 0.6488, 0.6643], ["Hf", 0.0455, 0.41, 0.7698], ["Hf", 0.1653, 0.737, 0.0206], ["O", 0.7178, 0.123, 0.6885], ["O", 0.5503, 0.4702, 0.7387], ["Hf", 0.9625, 0.5069, 0.4834], ["Hf", 0.9192, 0.7193, 0.2412], ["O", 0.1376, 0.9204, 0.1279], ["Hf", 0.7194, 0.4725, 0.6386], ["Hf", 0.9961, 0.8702, 0.5088], ["O", 0.9026, 0.5213, 0.6678], ["Hf", 0.0792, 0.2433, 0.0338], ["O", 0.8104, 0.5882, 0.1814], ["O", 0.3406, 0.7541, 0.6509], ["Hf", 0.6107, 0.8778, 0.217], ["Hf", 0.4551, 0.3407, 0.5929], ["O", 0.1184, 0.9875, 0.5843], ["O", 0.8831, 0.3343, 0.4643], ["O", 0.2023, 0.1214, 0.9627], ["O", 0.0687, 0.7916, 0.8692], ["Hf", 0.2431, 0.38, 0.3108], ["Hf", 0.8382, 0.2027, 0.8256], ["O", 0.816, 0.7957, 0.8356], ["Hf", 0.5347, 0.069, 0.7048], ["O", 0.0885, 0.1543, 0.1954], ["Ca", 0.6274, 0.6147, 0.082], ["O", 0.8686, 0.9975, 0.5442], ["Hf", 0.3235, 0.4561, 0.0229], ["Hf", 0.9826, 0.2666, 0.3277], ["O", 0.9113, 0.1031, 0.0378], ["Ca", 0.2155, 0.8842, 0.7547], ["Hf", 0.3682, 0.6544, 0.2908], ["Hf", 0.4218, 0.8819, 0.5021], ["O", 0.3752, 0.2978, 0.4186], ["O", 0.7525, 0.7986, 0.3244], ["O", 0.7428, 0.3496, 0.7705], ["O", 0.8539, 0.7803, 0.6021], ["Hf", 0.7534, 0.1903, 0.1457], ["O", 0.2752, 0.7202, 0.1653], ["O", 0.0273, 0.638, 0.1126], ["Hf", 0.2327, 0.6325, 0.5566], ["O", 0.9927, 0.8901, 0.3297], ["O", 0.1795, 0.3661, 0.1258], ["O", 0.4902, 0.7291, 0.8493], ["O", 0.6985, 0.2278, 0.9716], ["Ca", 0.7351, 0.1788, 0.483], ["O", 0.2859, 0.2397, 0.6617], ["O", 0.3494, 0.153, 0.1991], ["O", 0.6461, 0.8145, 0.035], ["O", 0.3669, 0.9946, 0.6391], ["O", 0.114, 0.4895, 0.6053], ["O", 0.3676, 0.4804, 0.2042], ["O", 0.992, 0.6733, 0.4082], ["Hf", 0.4627, 0.1433, 0.3399], ["O", 0.9775, 0.2552, 0.717], ["O", 0.5368, 0.961, 0.3629], ["O", 0.3237, 0.0251, 0.4115], ["O", 0.6361, 0.9646, 0.8442], ["O", 0.4189, 0.0493, 0.8623]]}, "structure_after_r2scan": {"lattice_angstrom": [[10.97, 0.03, -0.079], [0.03, 11.04, 0.052], [-0.079, 0.052, 10.88]], "sites_fractional": [["O", 0.1436, 0.233, 0.4173], ["Hf", 0.3244, 0.2115, 0.8448], ["Hf", 0.2901, 0.0081, 0.087], ["O", 0.7374, 0.4771, 0.9778], ["O", 0.6015, 0.9088, 0.6063], ["O", 0.1917, 0.3493, 0.8812], ["O", 0.244, 0.5947, 0.9473], ["Hf", 0.5938, 0.3733, 0.8982], ["O", 0.9808, 0.5537, 0.8838], ["O", 0.2984, 0.8669, 0.95], ["Hf", 0.2295, 0.1166, 0.5332], ["O", 0.4989, 0.2487, 0.7564], ["O", 0.056, 0.4364, 0.3344], ["O", 0.9016, 0.8544, 0.1037], ["O", 0.8685, 0.123, 0.2952], ["Hf", 0.9002, 0.4905, 0.0509], ["O", 0.5356, 0.7108, 0.2404], ["O", 0.2949, 0.7693, 0.4242], ["Hf", 0.7716, 0.9346, 0.6903], ["O", 0.6166, 0.3712, 0.525], ["O", 0.7121, 0.0122, 0.1286], ["Hf", 0.9847, 0.0038, 0.1863], ["O", 0.2589, 0.5427, 0.3982], ["O", 0.4959, 0.5044, 0.9842], ["Hf", 0.7027, 0.7214, 0.4885], ["O", 0.8724, 0.0172, 0.8265], ["O", 0.953, 0.333, 0.9362], ["O", 0.3663, 0.5166, 0.6143], ["Hf", 0.9509, 0.6972, 0.7672], ["O", 0.8949, 0.3306, 0.1644], ["Hf", 0.7914, 0.9258, 0.9721], ["Hf", 0.4898, 0.6439, 0.6916], ["O", 0.0855, 0.7433, 0.6316], ["O", 0.515, 0.1553, 0.5327], ["O", 0.42, 0.3, 0.9667], ["O", 0.46, 0.9333, 0.1138], ["O", 0.6244, 0.2052, 0.2759], ["Hf", 0.4924, 0.8787, 0.9362], ["O", 0.7757, 0.5606, 0.4669], ["O", 0.519, 0.711, 0.4955], ["O", 0.6721, 0.645, 0.6631], ["Hf", 0.0432, 0.4101, 0.7717], ["Hf", 0.1658, 0.7362, 0.0215], ["O", 0.7158, 0.122, 0.6897], ["O", 0.5505, 0.4691, 0.7367], ["Hf", 0.9606, 0.5055, 0.483], ["Hf", 0.9227, 0.7201, 0.2404], ["O", 0.1378, 0.9236, 0.1234], ["Hf", 0.7187, 0.4694, 0.6377], ["Hf", 0.9934, 0.8711, 0.5086], ["O", 0.9016, 0.5189, 0.6687], ["Hf", 0.0829, 0.2424, 0.0347], ["O", 0.8133, 0.5909, 0.1807], ["O", 0.3393, 0.7527, 0.6519], ["Hf", 0.612, 0.8773, 0.2181], ["Hf", 0.4534, 0.3416, 0.5907], ["O", 0.1169, 0.9882, 0.5808], ["O", 0.8828, 0.3331, 0.4667], ["O", 0.2018, 0.1222, 0.9601], ["O", 0.067, 0.791, 0.8695], ["Hf", 0.2391, 0.3871, 0.312], ["Hf", 0.8388, 0.2006, 0.8305], ["O", 0.816, 0.7957, 0.8346], ["Hf", 0.5334, 0.0713, 0.7067], ["O", 0.0872, 0.1557, 0.1976], ["Ca", 0.6283, 0.6145, 0.0817], ["O", 0.8664, 0.9968, 0.5442], ["Hf", 0.3254, 0.4546, 0.023], ["Hf", 0.9812, 0.2666, 0.3295], ["O", 0.9102, 0.1062, 0.0359], ["Ca", 0.2129, 0.8826, 0.7527], ["Hf", 0.3707, 0.6569, 0.292], ["Hf", 0.4217, 0.8843, 0.5018], ["O", 0.376, 0.3015, 0.4131], ["O", 0.7562, 0.7988, 0.3257], ["O", 0.7428, 0.3465, 0.7709], ["O", 0.8511, 0.78, 0.6004], ["Hf", 0.7528, 0.188, 0.1486], ["O", 0.2812, 0.7319, 0.1661], ["O", 0.0319, 0.6393, 0.116], ["Hf", 0.23, 0.6351, 0.5557], ["O", 0.997, 0.8902, 0.3291], ["O", 0.1799, 0.3662, 0.1268], ["O", 0.4958, 0.7264, 0.8486], ["O", 0.6973, 0.2284, 0.9732], ["Ca", 0.7343, 0.1785, 0.4828], ["O", 0.286, 0.2395, 0.6604], ["O", 0.3541, 0.1448, 0.1916], ["O", 0.649, 0.8132, 0.0361], ["O", 0.3657, 0.9948, 0.6401], ["O", 0.1126, 0.4913, 0.607], ["O", 0.3648, 0.4854, 0.2049], ["O", 0.9938, 0.6719, 0.4103], ["Hf", 0.4612, 0.1442, 0.3386], ["O", 0.977, 0.2542, 0.7226], ["O", 0.5356, 0.9615, 0.3613], ["O", 0.323, 0.0275, 0.4104], ["O", 0.6348, 0.964, 0.845], ["O", 0.4187, 0.0506, 0.8662]]}, "run_times": ["r²SCAN and HSE06 on the channel's crystal in our DFT code (8 atoms): 8 s on 16 vCPUs (Intel Xeon).", "melt, quench and vibrations of the glass with PET-MAD, 6 runs (99 atoms): 1,165 to 2,119 s each on 4 vCPUs (AMD EPYC, Intel Xeon).", "r²SCAN relaxation of the glass in our DFT code, 6 runs (99 atoms): 106 to 568 s each on 16 vCPUs (AMD EPYC, Intel Xeon).", "levels of the glass in our DFT code, once with HSE06 and twice with dielectric-dependent PBE0, 6 runs (99 atoms): 459 to 1,024 s each on 16 vCPUs (AMD EPYC, Intel Xeon).", "melt and quench of the insulator on the channel with PET-MAD, 10 runs (273 atoms): 563 to 1,640 s each on 16 vCPUs (AMD EPYC, Intel Xeon).", "r²SCAN relaxation of the stack in our DFT code, 10 runs (369 atoms): 246 to 694 s each on 16 vCPUs (AMD EPYC, Intel Xeon)."]}